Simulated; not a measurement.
{"formula": "Mn2ZnAl", "space_group": "P4/mmm", "property": "magnetic moments under pressure", "method": {"name": "r²SCAN, from cells of slightly less and more volume with the shape and atoms relaxed, at 0 K", "program": "dft", "known_error": "In our tests of r²SCAN on three strongly magnetic metals, the net moment's fall with pressure was within 12% of the measured one in two of them, but three times too small in YFe₂, and in 29 crystals whose d ln m/d ln V was 1 or more, another meta-GGA found no magnetic order in half, and typically differed by a factor of two in the rest."}, "notes": ["r²SCAN can give V, Cr or Mn moments that are too large, or that the real metal lacks, and may then make it far too soft. In one test, on ten metals in which a third or more of the atoms were of those elements and had at least 1 μB, three bulk moduli were 24 to 43% below the measured ones, and the rest within 18%.", "The remaining notes are on the crystal's structure and ground state.", "r²SCAN can give a metal moments that are too large, or that the real one lacks, and can choose the wrong order.", "r²SCAN's large moments on Mn made several metals' volumes over 5% too large in our tests."], "caution": "The crystal's structure or ground state is in some doubt; see the notes after the results.", "structure": {"cell": {"a": 3.949, "c": 3.62}, "sites": [["Mn", "2e", 0, 0.5, 0.5], ["Zn", "1a", 0, 0, 0], ["Al", "1c", 0.5, 0.5, 0]], "relaxed_in": "r²SCAN", "starting_structure": "a calculated one from the Alexandria database"}, "values": {"log_moment_slope_with_log_volume": 0.82, "hydrostatic_bulk_modulus_GPa": 86.1}, "ground_state": {"method": "r²SCAN", "program": "dft", "energy_above_hull_meV_per_atom": 23, "magnetic_order": "antiferromagnetic"}, "notes_on_the_results": {"notes": ["With 2% less and more volume (steps of 0.02 in ln V), and the shape and atoms relaxed, in the same magnetic order, the pressure changes by +1.80 and −1.65 GPa, which is a bulk modulus of 86.1 GPa. Each 1% of volume changes a by 0.26% and c by 0.49%.", "The integral of the spin density's size, which is 1.91 μB per atom, changes by −1.66% when squeezed and by +1.61% when stretched, so d ln m/d ln V is 0.82.", "The remaining notes are on the crystal's structure and ground state.", "Against the structure on which the magnetic orders were first compared, the lowest one's relaxation strains the crystal by up to 2.6%."]}, "run_times": {"this_property": ["r²SCAN relaxation in a fixed cell, 7 runs (16 atoms, 8×8×8 k-mesh, spin-polarised): from 17 s (1 step) to 45 s (3 steps) on 16 vCPUs (Intel Xeon), summing to 3.9 min."]}}